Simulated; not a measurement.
{"formula": "Sr3CaAl8", "space_group": "P3m1", "property": "Bader charges", "method": {"name": "r²SCAN, with Bader's analysis of the density", "program": "our DFT code", "known_error": "In our tests on over 100 crystals, our DFT code's and VASP's mean charges of an element differed by 0.01 e in the median, and by about 0.3 e at most, in perchlorates, where our DFT code's match a calculation with all the electrons."}, "notes": ["Sites are numbered by element in the order of the structure's list, and are given only where an element's atoms differ by 0.05 e or more.", "A Bader charge is not an oxidation state: in a salt it's usually smaller, and in an alloy it also counts how the atoms share the space.", "Our own script averages the atoms' charges, and gives any maximum of the density on a bond between two like atoms of a non-metal or metalloid to those atoms.", "Electrons between the atoms, as in an electride, count as an atom's unless the density has a maximum there."], "caution": "The crystal's structure or ground state is in some doubt; see the notes after the results.", "values": {"mean_charges_e": {"Sr": 1.21, "Ca": 1.29, "Al": -0.61}, "charges_of_unlike_sites_e": {"Al1": -0.55, "Al2": -0.53, "Al3": -0.63, "Al4": -0.65}, "mean_basin_volumes_Å3": {"Sr": 19.5, "Ca": 15.2, "Al": 25.5}}, "structure": {"cell": {"a": 5.803, "c": 9.507}, "sites": [["Sr", "1a", 0, 0, 0], ["Sr", "1a", 0, 0, 0.3673], ["Sr", "1b", "1/3", "2/3", 0.5025], ["Ca", "1b", "1/3", "2/3", 0.8667], ["Al", "1c", "2/3", "1/3", 0.4391], ["Al", "1c", "2/3", "1/3", 0.9346], ["Al", "3d", 0.4981, 0.5019, 0.1809], ["Al", "3d", 0.8341, 0.1659, 0.6881]], "relaxed_in": "r²SCAN", "starting_structure": "a calculated one from the Alexandria database"}, "ground_state": {"method": "r²SCAN", "program": "our DFT code", "energy_above_hull_meV_per_atom": 38, "magnetic_order": "none"}, "notes_on_the_results": {"notes": ["The remaining notes are on the crystal's structure and ground state.", "Another structure of this formula, one from the Materials Project in space group R3m, lies 19 meV per atom below the crystal."]}, "run_times": {"this_property": ["Our DFT code, r²SCAN single point with Bader charges (12 atoms, 450 k-points): 12 s on 16 vCPUs (Intel Xeon)."]}}